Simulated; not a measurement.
{"material": "amorphous SiO₂/largely crystalline HfO₂ with an oxide layer of 75% Sr and 25% B", "family": "dipole layers between amorphous silica and largely crystalline hafnia", "design": {"dopant": "B", "codopant": "Sr", "share": 75}, "added_cations_1e14_per_cm2": {"B": 1.81, "Sr": 5.44}, "method": "Learned potentials made this structure. NEP89 quenched the two films, and PET-MAD relaxed them, and then, with every mass set to 25 u, melted the middle of the stack at 5000 K, held it at 3200 K for 4.5 ps, cooled it to 1400 K in 9 ps and then to 100 K, and relaxed it. r²SCAN at 500 eV (PAW, Γ point, dipole correction) then relaxed it for up to 12 steps, towards 0.12 eV/Å. Atoms tagged 0 stayed where the potentials put them, and those tagged 2 moved as one body. The undoped stacks' and crystalline oxides' values were calculated beforehand in the DFT code, with the same PAW files. A threshold shift is the vacuum step of a blank, which is the same stack with a layer of HfO₂, less this stack's.", "check_against_measurements": "This method missed its check: for six elements, differences between mean shifts were 0.32 V off, where 0.25 was allowed and predicting no change gives 0.44. That supports a large change's direction, and not its size. The other quantities are unchecked. No measured shift was compared for B. Measured with Sr alone, in other stacks: the most negative of five caps of unknown dose (Kirsch et al., Applied Physics Letters, 2008), whose shifts were 0.25 to 0.6 V in size (Sivasubramani et al., VLSI Symposium 2007).", "limits": "There is no silicon channel, gate metal or fixed charge, and the layer was put at the interface by hand. The potentials have no explicit long-range electrostatics. PET-MAD's energies favour large dipoles more than r²SCAN's do, so it probably exaggerates differences between layers. The slab's free faces can set its gap. The melt's height is fixed by an assumed volume for each oxide, which the added thickness mostly repeats.", "note": "This is one small glass. Its step scatters from glass to glass by 0.6 to 1.2 V, depending on the layer, so only the mean of many is a prediction. A state's shares are as the DFT code divides it among the atoms, and another division would give other shares.", "zero_of_the_shifts": "The blank only adds HfO₂ to HfO₂, which should shift nothing, yet its vacuum step lies 0.26 ± 0.05 V from that of the stack with no layer, for an unknown cause. So the zero of these shifts is unsure by about that much, and those from the blank were mostly more negative than the measured ones.", "threshold_shift_of_all_cells_V": {"mean": -0.932, "standard_error": 0.089, "cells": 127, "mean_from_the_stack_with_no_layer": -0.661}, "r2SCAN": {"vacuum_step_hafnia_less_silica_eV": 0.177, "slab_gap_eV": 3.562, "highest_filled_state_shares": {"Si": 0.0, "O": 0.94, "Hf": 0.01, "Sr": 0.03, "B": 0.02}, "lowest_empty_state_shares": {"Si": 0.21, "O": 0.72, "Hf": 0.01, "Sr": 0.05, "B": 0.0}, "threshold_shift_V": -1.721, "largest_force_left_eV_per_angstrom": 0.075, "dopants": {"B": {"effective_coordination_number": 2.89, "oxygen_bond_angstrom": 1.379, "share_of_its_oxygens_on_Si": 0.0, "share_of_its_oxygens_on_Hf": 0.5}, "Sr": {"effective_coordination_number": 4.96, "oxygen_bond_angstrom": 2.525, "share_of_its_oxygens_on_Si": 0.21, "share_of_its_oxygens_on_Hf": 0.63}}, "Si_O_Si_bridges": 47, "oxygens_on_one_Si": 2, "O_O_bonds": 0}, "structure_from_the_learned_potentials": {"cell_angstrom": [10.5, 10.5, 29.0], "elements": "Si O Si Si Si O O O O Si O O Si O O O O O Si O O Si O O Si Si O Si O Si O O O O Si O O Si O Si O O O Si Si O Si Si Si O Si O O O Si O O O O O O O O Si O O O O O Si O O Hf O Hf O O O O O O Hf O O O Hf Hf O Hf O O Hf Hf Hf O O Hf O Hf O O Hf Hf Hf O Hf O O O Hf O O Hf Hf Hf O O O O O O Hf O O Hf O O O O O O O O O O Hf O O Hf Hf O O O O O O O Sr O Sr O B O Sr B Sr O O O Sr Sr", "tags": "00001001110001000001110011011001110110111000011011000011100110111100100022121212221221212222211121112112212222112212212112211122222111111211111111111111111111111", "positions_angstrom": [[8.664, 9.329, 6.261], [10.185, 8.838, 6.2], [7.684, 6.596, 6.114], [7.259, 2.282, 8.54], [7.783, 8.866, 11.647], [2.057, 10.131, 6.182], [5.978, 1.662, 7.747], [2.576, 5.685, 11.466], [4.214, 7.628, 12.005], [2.825, 2.367, 9.12], [9.453, 3.037, 5.268], [3.985, 9.291, 7.658], [4.941, 5.082, 6.288], [10.147, 10.432, 9.538], [10.035, 4.465, 7.517], [1.264, 8.725, 8.246], [8.048, 9.364, 7.781], [1.68, 3.224, 8.314], [7.469, 8.053, 8.581], [3.752, 10.327, 12.386], [3.54, 7.348, 9.529], [2.422, 0.509, 11.588], [6.226, 5.941, 5.771], [8.746, 0.332, 5.651], [5.251, 4.412, 9.234], [3.849, 6.479, 10.866], [8.416, 2.32, 7.425], [9.132, 0.78, 10.492], [4.135, 3.264, 9.343], [5.539, 1.998, 6.201], [4.389, 0.881, 5.93], [0.167, 6.065, 12.376], [0.124, 8.085, 10.718], [7.835, 1.373, 9.735], [3.386, 0.126, 6.972], [2.588, 1.81, 10.633], [0.517, 4.94, 9.97], [2.026, 5.938, 6.135], [8.538, 10.293, 11.63], [4.756, 9.173, 11.749], [6.725, 3.706, 9.174], [6.88, 1.986, 5.278], [7.811, 8.13, 5.513], [4.512, 8.522, 8.959], [0.859, 4.606, 8.431], [9.914, 1.97, 11.242], [0.26, 2.275, 12.623], [1.22, 8.806, 6.625], [1.062, 5.052, 11.48], [5.051, 5.435, 10.508], [9.922, 4.499, 5.888], [8.8, 5.603, 5.492], [1.813, 5.718, 7.736], [5.887, 7.891, 8.44], [10.297, 7.684, 12.302], [1.099, 3.66, 12.284], [6.292, 9.132, 12.251], [4.932, 5.23, 7.891], [3.539, 5.602, 5.669], [1.968, 9.808, 10.608], [1.39, 1.036, 12.734], [0.9, 5.006, 5.371], [4.801, 9.543, 10.178], [0.738, 9.224, 9.72], [7.756, 8.224, 10.15], [8.66, 7.817, 12.51], [4.967, 3.49, 5.977], [1.839, 7.519, 5.882], [0.577, 8.373, 13.494], [8.409, 1.913, 5.854], [7.998, 6.759, 7.729], [3.024, 1.074, 8.215], [6.29, 5.275, 22.207], [7.402, 3.525, 21.916], [4.697, 0.051, 19.485], [10.123, 0.023, 21.719], [1.954, 8.404, 16.172], [7.732, 1.776, 23.73], [4.934, 2.254, 15.087], [4.923, 1.773, 23.682], [10.122, 3.518, 21.714], [3.626, 0.022, 23.305], [7.658, 5.208, 16.269], [2.153, 0.022, 21.913], [7.403, 0.027, 21.917], [10.342, 0.012, 19.555], [1.038, 1.772, 22.196], [6.009, 5.239, 20.045], [1.04, 8.772, 22.198], [2.481, 8.774, 23.728], [2.481, 1.775, 23.721], [8.878, 3.523, 23.303], [1.04, 5.271, 22.196], [10.099, 3.289, 19.667], [5.801, 9.163, 15.134], [8.558, 3.853, 18.607], [6.291, 8.777, 22.205], [6.156, 8.649, 20.061], [10.168, 7.217, 19.55], [3.454, 3.628, 17.769], [4.874, 0.025, 21.722], [4.516, 7.088, 19.553], [2.001, 5.148, 18.148], [8.877, 0.025, 23.305], [7.734, 5.274, 23.732], [2.234, 1.656, 17.994], [10.175, 1.774, 23.675], [4.924, 5.274, 23.681], [2.152, 7.022, 21.914], [6.287, 1.776, 22.206], [3.423, 5.276, 19.686], [3.668, 8.839, 19.692], [3.626, 7.022, 23.306], [3.624, 3.522, 23.305], [7.354, 1.878, 18.292], [10.12, 7.022, 21.715], [4.924, 8.772, 23.678], [0.541, 5.296, 19.896], [2.481, 5.272, 23.727], [0.925, 1.736, 20.092], [6.451, 10.487, 18.2], [8.88, 7.023, 23.306], [7.734, 8.779, 23.732], [8.244, 1.88, 16.572], [4.677, 3.527, 19.596], [3.693, 0.303, 17.728], [4.873, 7.023, 21.722], [10.176, 5.271, 23.671], [4.873, 3.523, 21.723], [2.153, 3.524, 21.91], [10.176, 8.768, 23.674], [8.357, 6.707, 18.915], [9.101, 9.068, 18.896], [6.05, 1.834, 20.081], [3.528, 1.824, 19.69], [7.25, 8.555, 18.33], [0.707, 0.328, 17.804], [7.402, 7.026, 21.922], [3.618, 3.553, 15.725], [7.153, 5.227, 18.147], [8.925, 1.51, 19.524], [5.876, 6.981, 17.935], [6.023, 3.456, 18.035], [3.122, 6.956, 17.75], [7.767, 8.541, 16.337], [9.829, 2.426, 13.895], [4.175, 5.23, 14.814], [2.2, 6.598, 14.437], [2.26, 2.007, 15.982], [7.268, 1.83, 14.44], [0.809, 8.781, 20.135], [7.148, 9.33, 15.319], [1.738, 4.933, 16.131], [9.864, 3.695, 16.072], [2.011, 7.629, 17.257], [6.028, 6.676, 15.32], [0.815, 7.065, 17.861], [7.975, 10.109, 14.59], [0.821, 3.394, 18.106], [3.822, 0.061, 15.38], [10.167, 9.657, 15.666]]}, "structure_after_r2SCAN": {"cell_angstrom": [10.5, 10.5, 29.0], "elements": "Si O Si Si Si O O O O Si O O Si O O O O O Si O O Si O O Si Si O Si O Si O O O O Si O O Si O Si O O O Si Si O Si Si Si O Si O O O Si O O O O O O O O Si O O O O O Si O O Hf O Hf O O O O O O Hf O O O Hf Hf O Hf O O Hf Hf Hf O O Hf O Hf O O Hf Hf Hf O Hf O O O Hf O O Hf Hf Hf O O O O O O Hf O O Hf O O O O O O O O O O Hf O O Hf Hf O O O O O O O Sr O Sr O B O Sr B Sr O O O Sr Sr", "tags": "00001001110001000001110011011001110110111000011011000011100110111100100022121212221221212222211121112112212222112212212112211122222111111211111111111111111111111", "positions_angstrom": [[8.664, 9.329, 6.261], [10.185, 8.838, 6.2], [7.684, 6.596, 6.114], [7.259, 2.282, 8.54], [7.857, 8.869, 11.608], [2.057, 10.131, 6.182], [5.978, 1.662, 7.747], [2.605, 5.698, 11.429], [4.25, 7.652, 11.979], [2.833, 2.372, 9.115], [9.453, 3.037, 5.268], [3.985, 9.291, 7.658], [4.941, 5.082, 6.288], [10.194, 10.47, 9.451], [10.035, 4.465, 7.517], [1.264, 8.725, 8.246], [8.048, 9.364, 7.781], [1.68, 3.224, 8.314], [7.469, 8.053, 8.581], [3.802, 10.334, 12.339], [3.552, 7.342, 9.518], [2.469, 0.485, 11.55], [6.226, 5.941, 5.771], [8.746, 0.332, 5.651], [5.258, 4.418, 9.236], [3.884, 6.49, 10.861], [8.416, 2.32, 7.425], [9.188, 0.793, 10.436], [4.137, 3.278, 9.329], [5.539, 1.998, 6.201], [4.389, 0.881, 5.93], [0.204, 6.101, 12.35], [0.106, 8.081, 10.641], [7.856, 1.386, 9.729], [3.386, 0.126, 6.972], [2.624, 1.802, 10.617], [0.52, 4.957, 9.96], [2.026, 5.938, 6.135], [8.656, 10.263, 11.547], [4.819, 9.188, 11.723], [6.728, 3.707, 9.162], [6.88, 1.986, 5.278], [7.811, 8.13, 5.513], [4.512, 8.522, 8.959], [0.859, 4.606, 8.431], [9.999, 1.99, 11.146], [0.347, 2.268, 12.527], [1.22, 8.806, 6.625], [1.089, 5.083, 11.466], [5.088, 5.445, 10.502], [9.922, 4.499, 5.888], [8.8, 5.603, 5.492], [1.813, 5.718, 7.736], [5.887, 7.891, 8.44], [10.351, 7.724, 12.254], [1.15, 3.676, 12.238], [6.36, 9.125, 12.155], [4.932, 5.23, 7.891], [3.539, 5.602, 5.669], [1.992, 9.796, 10.574], [1.44, 1.019, 12.684], [0.9, 5.006, 5.371], [4.816, 9.56, 10.149], [0.743, 9.238, 9.7], [7.803, 8.179, 10.132], [8.712, 7.833, 12.505], [4.967, 3.49, 5.977], [1.839, 7.519, 5.882], [0.698, 8.509, 13.315], [8.409, 1.913, 5.854], [7.998, 6.759, 7.729], [3.024, 1.074, 8.215], [6.765, 5.393, 21.854], [7.877, 3.643, 21.563], [5.116, 0.194, 19.136], [10.598, 0.141, 21.366], [2.516, 8.593, 15.922], [8.208, 1.894, 23.377], [5.055, 2.405, 14.72], [5.399, 1.891, 23.329], [10.597, 3.636, 21.361], [4.101, 0.14, 22.952], [7.945, 5.124, 15.82], [2.629, 0.14, 21.56], [7.879, 0.146, 21.564], [10.756, 0.123, 19.219], [1.514, 1.89, 21.842], [6.495, 5.342, 19.653], [1.515, 8.891, 21.845], [2.957, 8.892, 23.375], [2.956, 1.893, 23.368], [9.353, 3.641, 22.95], [1.515, 5.389, 21.843], [10.524, 3.409, 19.347], [5.871, 9.165, 14.871], [9.012, 3.97, 18.237], [6.766, 8.895, 21.852], [6.636, 8.698, 19.686], [10.598, 7.362, 19.196], [3.876, 3.797, 17.409], [5.349, 0.144, 21.369], [5.004, 7.206, 19.209], [2.432, 5.318, 17.893], [9.352, 0.143, 22.952], [8.21, 5.392, 23.379], [2.597, 1.816, 17.723], [10.651, 1.892, 23.322], [5.4, 5.392, 23.328], [2.628, 7.141, 21.561], [6.763, 1.894, 21.852], [3.878, 5.39, 19.39], [4.147, 8.956, 19.337], [4.102, 7.14, 22.953], [4.099, 3.641, 22.952], [7.804, 1.964, 18.055], [10.596, 7.14, 21.362], [5.399, 8.89, 23.325], [0.977, 5.441, 19.556], [2.956, 5.39, 23.374], [1.38, 1.852, 19.724], [6.859, 10.614, 17.9], [9.355, 7.141, 22.953], [8.209, 8.897, 23.379], [8.796, 1.837, 16.376], [5.124, 3.651, 19.244], [4.062, 0.479, 17.422], [5.348, 7.141, 21.368], [10.651, 5.389, 23.318], [5.348, 3.641, 21.37], [2.628, 3.642, 21.557], [10.651, 8.886, 23.321], [8.854, 6.812, 18.368], [9.496, 9.194, 18.587], [6.491, 1.959, 19.753], [3.965, 1.987, 19.378], [7.679, 8.653, 17.939], [1.068, 0.503, 17.466], [7.877, 7.144, 21.569], [3.801, 3.737, 15.373], [7.584, 5.307, 17.746], [9.358, 1.652, 19.297], [6.336, 7.056, 17.547], [6.472, 3.504, 17.669], [3.622, 7.062, 17.446], [7.995, 8.853, 15.925], [9.951, 2.353, 13.817], [4.421, 5.394, 14.432], [2.46, 6.854, 14.239], [2.437, 2.21, 15.693], [7.388, 2.422, 14.496], [1.248, 8.916, 19.779], [7.164, 9.593, 15.004], [2.048, 5.113, 15.849], [10.344, 3.799, 15.826], [2.532, 7.803, 16.986], [6.306, 6.776, 14.986], [1.334, 7.245, 17.587], [7.771, 10.577, 14.311], [1.268, 3.557, 17.825], [3.975, 0.158, 15.11], [10.067, 10.435, 15.288]]}, "run_times": ["melt and quench of 2 cells with the learned potential PET-MAD, 64 runs (161 atoms): 2,542 to 6,473 s each on 4 vCPUs (AMD EPYC, Intel Xeon).", "r²SCAN relaxation, 127 runs (161 atoms): 115 to 875 s each on 16 vCPUs (AMD EPYC, Intel Xeon).", "HSE06 single point, 4 runs (161 atoms): 391 to 465 s each on 16 vCPUs (AMD EPYC)."]}